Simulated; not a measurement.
{"formula": "Li3Ca2PaS6", "space_group": "C2/m", "property": "band gap under pressure", "method": {"name": "r²SCAN, from cells of slightly less and more volume with the shape and atoms relaxed, at 0 K", "program": "dft", "known_error": "In our tests of r²SCAN on nine mostly stiff crystals without moments, the gap's dE/d ln V was on average 1.0 eV from the measured one and its dE/dP 7 meV per GPa, though a soft crystal's error per GPa can be many times that."}, "notes": ["The slopes leave out spin–orbit coupling, which can change them.", "The remaining notes are on the crystal's structure and ground state.", "Few compounds of Pa have been made, so a missing competing phase is likelier than usual.", "The gap in r²SCAN is typically 20 to 30% too narrow, by our tests."], "caution": "Some of these results are doubtful; see the notes after them.", "structure": {"cell": {"a": 6.841, "b": 11.918, "c": 6.55, "beta": 110.07}, "sites": [["Li", "2a", 0, 0, 0], ["Li", "4g", 0, 0.346, 0], ["Ca", "4h", 0, 0.168, 0.5], ["Pa", "2d", 0, 0.5, 0.5], ["S", "4i", 0.2634, 0, 0.7461], ["S", "8j", 0.2394, 0.3429, 0.7519]], "relaxed_in": "r²SCAN", "starting_structure": "a calculated one from the Alexandria database"}, "values": {"gap_slope_with_pressure_meV_per_GPa": -10.6, "gap_slope_with_log_volume_eV": 0.42, "least_direct_gap_slope_with_log_volume_eV": -0.04, "hydrostatic_bulk_modulus_GPa": 39.2}, "ground_state": {"method": "r²SCAN", "program": "dft", "energy_above_hull_meV_per_atom": 0, "band_gap_eV": 2.37, "band_gap_with_spin_orbit_eV": 2.27, "magnetic_order": "none"}, "notes_on_the_results": {"notes": ["With 2% less and more volume (steps of 0.02 in ln V), and the shape and atoms relaxed, the pressure changes by +0.84 and −0.73 GPa, which is a bulk modulus of 39.2 GPa. Each 1% of volume changes a by 0.21%, b by 0.35% and c by 0.36%, and the angles too.", "The r²SCAN gap changes by −10 meV when squeezed and by +6 meV when stretched, so dE/d ln V is 0.42 eV and dE/dP is −10.6 meV per GPa.", "The least direct gap changes by +1 meV when squeezed and by 0 meV when stretched, so its dE/d ln V is −0.04 eV and its dE/dP is 1.1 meV per GPa.", "A slope of under 1 eV in the volume is within the method's error, so even its sign is unsure."]}, "run_times": {"this_property": ["r²SCAN relaxation in a fixed cell, 7 runs (12 atoms, 180 k-points): from 14 s (2 steps) to 37 s (5 steps) on 16 vCPUs (Intel Xeon), summing to 2.9 min.", "r²SCAN single point with band energies, 3 runs (12 atoms, 36 k-points, bands at 48 k-points): 21 to 25 s each on 4 vCPUs (Intel Xeon), summing to 69 s.", "Together these used 50 vCPU-minutes."]}}